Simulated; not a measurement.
{"formula": "Mn2CoIr9", "space_group": "P4/mmm", "property": "electric field gradients and quadrupole couplings", "method": {"name": "r²SCAN", "program": "dft", "known_error": "These runs use the DFT code's usual PAW data, as the ground state did."}, "notes": ["The gradients are for atoms at rest. Vzz is the tensor's principal value of largest size. A coupling is the size of eQVzz/h, for the isotope's tabulated quadrupole moment Q (Stone, IAEA, INDC(NDS)-0833, 2021). A site's number counts its element's sites in the structure's order.", "Spin–orbit coupling is left out, which can move the gradients at and beside Ir. In our tests it moved some heavy elements' by next to nothing, and Bi's in Bi₂Se₃ by over half.", "The gradients are those of the magnetic state, whose order, uneven filling of the orbitals or slight distortion can give a site a gradient or an asymmetry that the structure's symmetry forbids. Where it makes a site's atoms differ, the largest is given. An NQR line leaves out the hyperfine field of that order, which would split it.", "The remaining notes are on the crystal's structure and ground state.", "r²SCAN puts the magnetic metals Cr, Fe and Co too low in energy beside many of their compounds, so one that has been made can seem unstable, most of all where that element is among its competing phases.", "r²SCAN can give a metal moments that are too large, or that the real one lacks, and can choose the wrong order."], "caution": "Some of these results are doubtful; see the notes after them.", "values": {"sites": {"Mn": {"Vzz_1e21_V_per_m2": -1.14, "asymmetry": 0.0, "isotope": "55Mn", "quadrupole_coupling_size_MHz": 9.07, "highest_NQR_line_MHz": 2.72}, "Co": {"Vzz_1e21_V_per_m2": -1.53, "asymmetry": 0.0, "isotope": "59Co", "quadrupole_coupling_size_MHz": 15.5, "highest_NQR_line_MHz": 3.33}, "Ir1": {"Vzz_1e21_V_per_m2": -7.1, "asymmetry": 0.0, "Vzz_axis": "along c", "isotope": "191Ir", "quadrupole_coupling_size_MHz": 140, "highest_NQR_line_MHz": 70.0}, "Ir2": {"Vzz_1e21_V_per_m2": -2.09, "asymmetry": 0.55, "Vzz_axis": "at right angles to c", "isotope": "191Ir", "quadrupole_coupling_size_MHz": 41.3, "highest_NQR_line_MHz": 21.7}, "Ir3": {"Vzz_1e21_V_per_m2": -7.03, "asymmetry": 0.0, "Vzz_axis": "along c", "isotope": "191Ir", "quadrupole_coupling_size_MHz": 139, "highest_NQR_line_MHz": 69.4}, "Ir4": {"Vzz_1e21_V_per_m2": -6.5, "asymmetry": 0.22, "Vzz_axis": "at right angles to c", "isotope": "191Ir", "quadrupole_coupling_size_MHz": 128, "highest_NQR_line_MHz": 64.6}}}, "structure": {"cell": {"a": 3.805, "c": 11.431}, "sites": [["Mn", "2g", 0, 0, 0.3314], ["Co", "1a", 0, 0, 0], ["Ir", "1c", 0.5, 0.5, 0], ["Ir", "2e", 0, 0.5, 0.5], ["Ir", "2h", 0.5, 0.5, 0.333], ["Ir", "4i", 0, 0.5, 0.1643]], "relaxed_in": "r²SCAN", "starting_structure": "a calculated one from the Alexandria database"}, "ground_state": {"method": "r²SCAN", "program": "dft", "energy_above_hull_meV_per_atom": 30, "magnetic_order": "antiferromagnetic"}, "notes_on_the_results": {"notes": ["At Ir2, a coarser mesh of k-points changes the gradient by 6%.", "By Löwdin's projections in the DFT code, Ir1's d orbitals hold 7.91 electrons, and dxy + dx²−y² − (dxz + dyz)/2 − dz² is +0.09, with z along the axis of Vzz; Ir3's d orbitals hold 7.95 electrons, and dxy + dx²−y² − (dxz + dyz)/2 − dz² is +0.09, with z along the axis of Vzz; Ir4's d orbitals hold 7.94 electrons, and dxy + dx²−y² − (dxz + dyz)/2 − dz² is +0.08, with z along the axis of Vzz. These counts move charge from anions to cations, so they compare only between sites with like neighbours, and to about 0.03 electron. A positive imbalance makes Vzz more positive, but uneven p orbitals, which aren't counted, often outweigh it.", "The gradient at Ir1, Ir2, Ir3 and Ir4 is less sure than the known error says.", "At Mn and Co, a coarser mesh of k-points may change the gradient by up to a quarter, or by 0.04 × 10²¹ V/m² where it is small."]}, "run_times": {"this_property": ["r²SCAN single point with electric field gradients (24 atoms, 576 k-points, spin-polarised): 6.4 min on 16 vCPUs (Intel Xeon).", "r²SCAN single point with electric field gradients on a coarser k-mesh as a check (24 atoms, 324 k-points, spin-polarised): 2.8 min on 16 vCPUs (Intel Xeon).", "r²SCAN single point (24 atoms, 324 k-points, spin-polarised): 71 s on 16 vCPUs (AMD EPYC).", "Together these used 2.8 vCPU-hours."]}}